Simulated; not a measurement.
{"formula": "C11H14Ag2I3NS2", "space_group": "P-1", "property": "spin–orbit splittings at the band edges", "method": {"name": "r²SCAN with spin–orbit coupling", "program": "dft", "known_error": "In our tests on 11 semiconductors with no atom heavier than tellurium, r²SCAN's split-off energies were typically 5% under the measured ones (in Carrier and Wei, arXiv:cond-mat/0403409), while its gaps are usually too narrow, and its spin splittings have had only one test against measurement (Sakano et al., arXiv:1205.3005)."}, "notes": ["The bands, and so the gap, were made self-consistent with spin–orbit coupling, with no atom moved.", "The crystal has an inversion, which with time reversal keeps every level twofold, so no band's spins are split.", "Coordinates of k are in the reciprocal axes of the conventional cell.", "The remaining notes are on the crystal's structure and ground state.", "r²SCAN+rVV10 puts Cu's and Ag's filled d levels too high, so such a compound's gap is typically 0.6 to 1.1 eV too narrow, and can close.", "With spin–orbit coupling a gap in r²SCAN+rVV10 is usually too narrow, so it needn't be nearer the real one than the gap without."], "caution": "The crystal's structure or ground state is in some doubt; see the notes after the results.", "values": {"r²SCAN_gap_without_the_coupling_eV": 2.26, "r²SCAN_gap_with_the_coupling_eV": 2.09, "valence_top_at": "Γ", "conduction_bottom_at": "near k = (−0.42, 0.5, 0.08)", "valence_spin_splitting_meV": 0, "valence_spin_splitting_coefficient_α_eV_Å": 0, "conduction_spin_splitting_meV": 0, "conduction_spin_splitting_coefficient_α_eV_Å": 0}, "structure": {"cell": {"a": 8.026, "b": 9.475, "c": 12.316, "alpha": 104.21, "beta": 99.93, "gamma": 91.82}, "sites": [["Ag", "2i", 0.0912, 0.4582, 0.0978], ["Ag", "2i", 0.2743, 0.5251, 0.918], ["C", "2i", 0.143, 0.1765, 0.477], ["C", "2i", 0.1564, 0.0562, 0.3876], ["C", "2i", 0.2095, 0.1793, 0.5894], ["C", "2i", 0.2381, 0.9357, 0.4075], ["C", "2i", 0.2534, 0.5877, 0.4557], ["C", "2i", 0.267, 0.0324, 0.0836], ["C", "2i", 0.2906, 0.0583, 0.6098], ["C", "2i", 0.3059, 0.9386, 0.52], ["C", "2i", 0.4091, 0.1525, 0.1136], ["C", "2i", 0.413, 0.6896, 0.4813], ["C", "2i", 0.4438, 0.8624, 0.6719], ["N", "2i", 0.3933, 0.8305, 0.5584], ["H", "2i", 0.0789, 0.2688, 0.4576], ["H", "2i", 0.101, 0.0566, 0.301], ["H", "2i", 0.1447, 0.6354, 0.416], ["H", "2i", 0.1489, 0.077, 0.1032], ["H", "2i", 0.1982, 0.2716, 0.6591], ["H", "2i", 0.246, 0.8424, 0.3375], ["H", "2i", 0.2252, 0.5638, 0.5333], ["H", "2i", 0.2449, 0.9815, -0.008], ["H", "2i", 0.269, 0.4859, 0.395], ["H", "2i", 0.2951, 0.9465, 0.1275], ["H", "2i", 0.3764, 0.2377, 0.0694], ["H", "2i", 0.4431, 0.7119, 0.4038], ["H", "2i", 0.4762, 0.3554, 0.4788], ["H", "2i", 0.4691, 0.8843, 0.906], ["S", "2i", 0.3851, 0.0289, 0.7397], ["S", "2i", 0.4491, 0.2558, 0.2625], ["I", "2i", 0.0661, 0.2502, 0.8775], ["I", "2i", 0.0922, 0.6867, 0.781], ["I", "2i", 0.4262, 0.5934, 0.1589]], "relaxed_in": "r²SCAN+rVV10", "starting_structure": "a measured one from the Crystallography Open Database"}, "ground_state": {"method": "r²SCAN+rVV10", "program": "dft", "energy_above_hull_meV_per_atom": 116, "magnetic_order": "none"}, "notes_on_the_results": {"notes": ["Without the coupling, neither edge is a threefold level that lies clear of the other bands, so no split-off energy is given.", "The remaining notes are on the crystal's structure and ground state.", "The ground state's band edges weren't searched for again with spin–orbit coupling, so its gap with that may be too wide."]}, "run_times": {"this_property": ["r²SCAN single point, 2 runs (66 atoms): 11 s (12 k-points) and 34 s (48 k-points) on 16 vCPUs (AMD EPYC).", "r²SCAN single point with band energies, 2 runs (66 atoms, 12 k-points): 39 s (bands at 52 k-points) and 53 s (bands at 82 k-points) on 16 vCPUs (AMD EPYC).", "r²SCAN+SOC single point with band energies (66 atoms, 12 k-points, with a search for the band edges over many further k-points): 61 s on 16 vCPUs (AMD EPYC).", "Together these used 53 vCPU-minutes."]}}